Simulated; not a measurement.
{"title": "H₂O breaking the Si–O back bond of (*O)₂Si(OH)₂, on α-cristobalite SiO₂(101) with 4.9 single silanols per nm² (after 1 H₂O)", "sort": "cleavage of a back bond", "process": "chemical etching, by neutral molecules or atoms in a vacuum, with no ions, light or solvent", "equation": "(*O)₂Si(OH)₂ + H₂O(g) → (*O)Si(OH)₃ + *OH", "notation": "A star marks an atom that is bound to the rest of the solid, a dot a dangling bond, and (g) one molecule or atom in the gas.", "surface": "α-cristobalite SiO₂(101) with 4.9 single silanols per nm². The surface had already been through (*O)₃Si(OH) + H₂O(g) → (*O)₂Si(OH)₂ + *OH. Each earlier step gave the lowest such product that a search found, whatever its barrier.", "molecules": ["H₂O, water"], "series": [{"series": "A molecule breaks one of a surface atom's bonds (the proton's relay: none; the surface: α-cristobalite SiO₂(101) with 4.9 single silanols per nm²; the site: 1; the bond: to *O (a back bond); the atom's end groups: (OH)₂; the atom's bonds to the solid: 2; the earlier steps: 1 × H₂O)", "what_changes": "the etchant", "here": "H₂O"}, {"series": "A molecule breaks one of a surface atom's bonds (the etchant: H₂O; the surface: α-cristobalite SiO₂(101) with 4.9 single silanols per nm²; the site: 1; the bond: to *O (a back bond); the atom's end groups: (OH)₂; the atom's bonds to the solid: 2; the earlier steps: 1 × H₂O)", "what_changes": "the proton's relay", "here": "none"}, {"series": "A molecule breaks one of a surface atom's bonds (the etchant: H₂O; the proton's relay: none; the atom's end groups: (OH)₂; the atom's bonds to the solid: 2; the earlier steps: 1 × H₂O; the kind of bond: one to the solid)", "what_changes": "the surface and its site, and where an atom has unlike bonds the one that breaks", "here": "α-cristobalite SiO₂(101) with 4.9 single silanols per nm²; site 1; (*O)₂Si(OH)₂; bond to *O (a back bond)"}, {"series": "A molecule breaks one of a surface atom's bonds (the etchant: H₂O; the proton's relay: none; the surface: α-cristobalite SiO₂(101) with 4.9 single silanols per nm²; the site: 1; the atom's end groups at first: (OH); the kind of bond: one to the solid; the earlier steps' gas: H₂O)", "what_changes": "the number of earlier steps on that atom", "here": "1, (*O)₂Si(OH)₂, bond to *O (a back bond)"}], "method": {"slab": "The slab was cut from the bulk crystal, with two sheets of tetrahedra. Its lowest layers are held at the bulk's places, and their cut bonds are capped with H. Its top was annealed with the learned potential PET-MAD-S 1.6, and r²SCAN+rVV10 then chose among several forms. For this record DFT relaxed all but the 40 held atoms of the slab's 115 (Si₃₂H₁₈O₆₅), in a periodic cell of 12.86 by 12.86 Å at 99° (1.63 nm²) that is 25 Å high. The cell's sides and the held atoms' places were set beforehand, with our DFT code, another plane-wave PAW code.", "dft": "Plane-wave PAW DFT in VASP 6.6.1, with a cutoff of 500 eV, the Γ point alone, Gaussian smearing of 0.01 eV and a dipole correction. Each gas is one molecule in a box, at the same cutoff. The PAW datasets are VASP's H_GW, O_GW_new and Si, whose projectors are applied in real space on slabs. Structures were converged on r²SCAN+rVV10's own forces, to 0.03 eV/Å unless a doubt says otherwise, by our optimiser, in which a learned potential only chooses the next point. Each energy is then a single point from a fresh start, with its total moment held at a whole number. Where a closed shell on a slab had orbitals that polarise easily, or a narrow gap, a start with opposed moments was tried too, and a triplet if that won, if the gap was narrow or, in r²SCAN+rVV10, if one atom had filled and empty levels close together. A molecule with a small gap was tried at other total moments. Other methods began from r²SCAN+rVV10's moments, and on a slab kept an open shell's total. The lowest state is given, and that search can miss a lower one. The values in HSE06-D3(BJ), rev-vdW-DF2 and RPBE are such single points on r²SCAN+rVV10's structures, and not those methods' own minima or saddles. RPBE has no dispersion term, so can put a state that dispersion binds, as it does a large adsorbed molecule, far too high. Short launches in RPBE start each run, seed its spins, and print the charges of r²SCAN+rVV10's orbitals, which they then hold still. Their energies and forces, of which VASP can warn, aren't used. HSE06's exact exchange is on VASP's coarser grid (PRECFOCK = Fast), which by an estimate puts about 1% of such cases off by 0.02 to 0.05 eV, or over 10% of a small value.", "search": "Paths were searched with the potential PET-MAD (PET-MAD-S 1.6, learned from r²SCAN without spin), with D3(BJ) added. From 2 choices of reacting atoms it relaxed 179 poses with the bonds half made, tried to climb from 26 of them to saddles, and drove the bonds from 16 other starts, and found 38 paths, repeats included. 5 of the lowest paths were then tried in DFT. The record gives one that runs downhill from the gas if there is one, and otherwise the lowest, preferring those without side reactions. Each saddle has a negative curvature in DFT, and was followed down on both sides. A lower path, or another reaction altogether, may exist. Any barrier between the gas and the path's start wasn't searched for in DFT. Beside those counts, a second search from 40 new starts, with another learned potential, offered DFT two further paths. The lowest product was also sought by a second search, from new starts.", "clusters": "A value “on a cluster” is the slab's in HSE06-D3(BJ), plus the named method's less HSE06-D3(BJ)'s on H8O5Si2, which is cut from each structure around the reacting atoms, with H on its 4 cut bonds. A gas is its own cluster. Those runs are PySCF's, all-electron and scalar-relativistic (X2C), with density fitting and no counterpoise correction. The functionals are in x2c-TZVPPall with added diffuse functions, and the VV10 and rVV10 terms are evaluated on densities that were converged without them. CCSD(T) is on restricted Hartree–Fock orbitals in x2c-TZVPPall, with a frozen core, and without the empty natural orbitals that MP2 and HSE06 hardly fill. MP2 adds those orbitals and the step to x2c-QZVPPall with diffuse functions, without extrapolating. Whatever the cluster leaves out, such as most of a molecule's binding by dispersion, stays the hybrid's. As a test of the cut, the change from r²SCAN+rVV10 to HSE06-D3(BJ) in the barrier differs by 0.02 eV between cluster and slab, or 1% of that value. In six steps of deposition, ωB97M-V's values on a cluster lay a mean 0.07 eV (6%) from its values on the whole slab in our DFT code, mostly binding more, and 0.19 eV (25%) for one adsorption.", "zero_point_terms": "They are harmonic, from the vibrations of 11 atoms at and around the reacting bonds, with all the others held. DFT's are from central differences of 0.03 Å, which soften the turning of an X–H, so that a free H₂'s or HF's reads up to about 200i cm⁻¹. "}, "known_errors": ["Where 17 saddles from the same search were set against experiments, mostly for small molecules on silicon and metals, r²SCAN+rVV10's energy from the gas was off by 0.38 eV on average (70% of their mean size), and too low in 16. Against seven measured activation energies of eliminations from silanes, halodisilanes and germanes in the gas, r²SCAN+rVV10 with zero-point terms was off by 0.18 eV on average (8%), and missed our mark on the changes between like reactions (0.28 eV off, or about 100% of their mean size). On those molecules ωB97M-V (7%) and CCSD(T) (5%) met our marks. The highest step of one atom's removal didn't predict the measured activation energies of eight whole etches of Si and SiO₂, and missed our mark. Three of those, all by halogens or their atoms, had a stage for which no path to a stable product was found, and the other five were off by 0.8 eV on average (about 80%). These checks, and any counts of repeated searches, are from calculations in our DFT code, another code. The quickest 26 of 28 steps that were searched afresh in both codes had the same sort of outcome, though in one a search found only a part of the path. Their r²SCAN+rVV10 barriers and other energies differed by a mean 0.018 eV (under 2%), and by at most 0.05 eV but for two reaction energies (0.13 and 0.28 eV), whose searches probably found different products. The other 2 weren't compared.", "In a random 44 steps with a whole barrier, a harder search from another seed moved that by a mean 0.04 eV (3%), and lowered no highest saddle by over 0.05 eV, but in two it found only a barrier 0.3 or 0.5 eV (5 or 48%) higher. Of eight with a partial or stray path, it lowered one by 1.05 eV (75% of those barriers' mean). Of 11 with no barrier, it gave a saddle in one. ", "Energies are electronic ones, extrapolated to no smearing, with no zero-point, thermal or entropy terms and no spin–orbit coupling. They hold for this slab and coverage, and the slab's size wasn't varied for this case.", "A surface that earlier steps prepared may not be in its lowest form. "], "doubts": ["Some of these results are doubtful; see the notes after them."], "reacting_bonds": {"mechanism_searched": "The reacting Si atom gains OH, and the O atom from which it parts gains H.", "site_and_mechanism": "directly", "bonds_to_form": ["Si81–O116", "O85–H117"], "bonds_to_break": ["O116–H117", "Si81–O85"]}, "outcome": "One saddle was found on the path.", "values": [{"quantity": "barrier", "definition": "The energy of the saddle less that of the adsorbed complex. The path itself starts 0.96 eV above the latter, and no barrier between those two was calculated.", "eV": {"r²SCAN+rVV10": 1.4, "CCSD(T) on a cluster": 1.62, "HSE06-D3(BJ)": 1.49, "rev-vdW-DF2": 1.34, "RPBE": 1.55, "ωB97M-V on a cluster": 1.52}, "agreement": "The slab's 3 methods with dispersion span 0.15 eV, or 11% of r²SCAN+rVV10's value.", "zero_point_term_to_add_eV": {"r²SCAN+rVV10": -0.07}}, {"quantity": "saddle's energy from the gas", "definition": "The energy of the saddle less that of the reactants apart. It's negative where the saddle lies below the gas's level.", "eV": {"r²SCAN+rVV10": 0.63, "CCSD(T) on a cluster": 0.9, "HSE06-D3(BJ)": 0.76, "rev-vdW-DF2": 0.62, "RPBE": 1.14, "ωB97M-V on a cluster": 0.8}, "agreement": "The slab's 3 methods with dispersion agree on the sign, and span 0.14 eV, or 22% of r²SCAN+rVV10's value. RPBE, without dispersion, has the same sign as r²SCAN+rVV10.", "zero_point_term_to_add_eV": {"r²SCAN+rVV10": 0.04}}, {"quantity": "reverse barrier", "definition": "The energy of the saddle less that of the path's end.", "eV": {"r²SCAN+rVV10": 0.86, "CCSD(T) on a cluster": 1.02, "HSE06-D3(BJ)": 0.9, "rev-vdW-DF2": 0.78, "RPBE": 0.89, "ωB97M-V on a cluster": 0.96}, "agreement": "The slab's 3 methods with dispersion span 0.12 eV, or 14% of r²SCAN+rVV10's value.", "zero_point_term_to_add_eV": {"r²SCAN+rVV10": -0.07}}, {"quantity": "adsorption energy", "definition": "The energy of the adsorbed complex less that of the reactants apart. It's negative where the gas binds, before it reacts. Only places near the reacting sites were searched.", "eV": {"r²SCAN+rVV10": -0.77, "CCSD(T) on a cluster": -0.71, "HSE06-D3(BJ)": -0.73, "rev-vdW-DF2": -0.71, "RPBE": -0.4, "ωB97M-V on a cluster": -0.72}, "agreement": "The slab's 3 methods with dispersion agree on the sign, and span 0.06 eV, or 8% of r²SCAN+rVV10's value. RPBE, without dispersion, has the same sign as r²SCAN+rVV10.", "zero_point_term_to_add_eV": {"r²SCAN+rVV10": 0.11}}, {"quantity": "reaction energy", "definition": "The energy of the path's end less that of the reactants apart. It's negative where the step releases energy. The product is the minimum in which this path ends, and may not be the lowest.", "eV": {"r²SCAN+rVV10": -0.23, "CCSD(T) on a cluster": -0.11, "HSE06-D3(BJ)": -0.14, "rev-vdW-DF2": -0.16, "RPBE": 0.25, "ωB97M-V on a cluster": -0.16}, "agreement": "The slab's 3 methods with dispersion agree on the sign, and span 0.09 eV, or 39% of r²SCAN+rVV10's value. RPBE, without dispersion, has the opposite sign to r²SCAN+rVV10.", "zero_point_term_to_add_eV": {"r²SCAN+rVV10": 0.11}}, {"quantity": "reaction energy to the lowest product found", "definition": "The same equation's energy, to the lowest product of a separate search over sites and conformers, which a learned potential proposed and DFT relaxed. No path to that product was calculated. This case's series take this value. Its route or site: directly. In it Si81 is bonded to O113, O78, O105 and O116; O85 is bonded to H117 and Si61; O116 is bonded to H118 and Si81; H117 is bonded to O85.", "eV": {"r²SCAN+rVV10": -0.37, "HSE06-D3(BJ)": -0.29, "rev-vdW-DF2": -0.31, "RPBE": 0.15}, "agreement": "The slab's 3 methods with dispersion agree on the sign, and span 0.08 eV, or 22% of r²SCAN+rVV10's value. RPBE, without dispersion, has the opposite sign to r²SCAN+rVV10."}], "rate_constants": {"about": "log₁₀ of rates in s⁻¹ over one saddle at one site, by harmonic transition-state theory. Each takes its method's energies, and r²SCAN+rVV10's quantum vibrations of the atoms that the zero-point terms cover, with those under 50 cm⁻¹ raised to that. The spread is that of the methods with dispersion. It isn't the whole error, since tunnelling, other paths, anharmonic motion and the other atoms' entropy are left out. None is given where a barrier is too low for the theory, or from a molecule that the method binds by under 3kT. They haven't been checked against measurements, and aren't rates of growth or etching.", "tables": [{"of": "From the gas over the saddle. It's for a free site and an ideal gas at 1 Torr, and holds while adsorbed molecules mostly desorb again. None is given where they would mostly fill the site.", "rates": [{"celsius": 250, "log10_per_second": {"r²SCAN+rVV10": -4.8, "CCSD(T) on a cluster": -7.5, "HSE06-D3(BJ)": -6.1, "rev-vdW-DF2": -4.8, "RPBE": -9.8, "ωB97M-V on a cluster": -6.5}, "spread_in_decades": 2.7}, {"celsius": 600, "log10_per_second": {"r²SCAN+rVV10": -2.3, "CCSD(T) on a cluster": -3.9, "HSE06-D3(BJ)": -3.1, "rev-vdW-DF2": -2.3, "RPBE": -5.3, "ωB97M-V on a cluster": -3.3}, "spread_in_decades": 1.6}]}, {"of": "From the adsorbed complex over the saddle. The molecule can desorb instead, so this doesn't rank gases by how readily they react.", "rates": [{"celsius": 25, "log10_per_second": {"r²SCAN+rVV10": -10.3, "CCSD(T) on a cluster": -14.0, "HSE06-D3(BJ)": -11.8, "rev-vdW-DF2": -9.3, "RPBE": -12.8, "ωB97M-V on a cluster": -12.4}, "spread_in_decades": 4.7}, {"celsius": 250, "log10_per_second": {"r²SCAN+rVV10": -0.8, "CCSD(T) on a cluster": -2.9, "HSE06-D3(BJ)": -1.6, "rev-vdW-DF2": -0.2, "RPBE": -2.2, "ωB97M-V on a cluster": -2.0}, "spread_in_decades": 2.7}, {"celsius": 600, "log10_per_second": {"r²SCAN+rVV10": 4.2, "CCSD(T) on a cluster": 3.0, "HSE06-D3(BJ)": 3.7, "rev-vdW-DF2": 4.6, "RPBE": 3.4, "ωB97M-V on a cluster": 3.5}, "spread_in_decades": 1.6}]}, {"of": "Backwards from the path's end over the saddle.", "rates": [{"celsius": 25, "log10_per_second": {"r²SCAN+rVV10": -1.0, "CCSD(T) on a cluster": -3.6, "HSE06-D3(BJ)": -1.6, "rev-vdW-DF2": 0.3, "RPBE": -1.5, "ωB97M-V on a cluster": -2.7}, "spread_in_decades": 3.9}, {"celsius": 250, "log10_per_second": {"r²SCAN+rVV10": 4.7, "CCSD(T) on a cluster": 3.2, "HSE06-D3(BJ)": 4.3, "rev-vdW-DF2": 5.5, "RPBE": 4.4, "ωB97M-V on a cluster": 3.7}, "spread_in_decades": 2.3}, {"celsius": 600, "log10_per_second": {"r²SCAN+rVV10": 7.7, "CCSD(T) on a cluster": 6.8, "HSE06-D3(BJ)": 7.5, "rev-vdW-DF2": 8.2, "RPBE": 7.5, "ωB97M-V on a cluster": 7.1}, "spread_in_decades": 1.4}]}]}, "states": {"about": "All of these are r²SCAN+rVV10's, unless a key names another method. An atom's number is its place in the cell, and a bonded neighbour is any atom within about 1.3 times the sum of the covalent radii, which at a saddle can be a mere contact. Energies count from the surface before the step, with any arriving gas far away. An imaginary wavenumber is from DFT's curvature along a direction that the optimiser's model gave, so its size is roughly a lower limit. Stiff vibrations are the harmonic ones above 1300 cm⁻¹, of the atoms around the reacting bonds alone. A slab's gap and edges are those of the whole thin slab at its k-points, surface states and underside included, so they aren't the material's own. Where a molecule has no bound empty level, its LUMO is a state of its box. The dipole is the whole cell's, and is positive where its positive end is on top. Bader's charges are from VASP's smooth valence density, in basins that critic2 found, and in tests lay up to 0.23 e from those of our DFT code (about 6% of Si's, and 10% of H's). ", "in_order": [{"state": "the surface before the step", "is": "a minimum", "lengths_Å": {"Si81–O85": 1.62}, "stiff_vibrations_per_cm": [3798, 3821], "bonded_neighbours_Å": {"Si81": "O105 1.61, O78 1.62, O85 1.62, O113 1.63", "O85": "Si61 1.61, Si81 1.62"}, "bader_charges_e": {"Si81": 3.24, "O85": -1.63}, "gap_eV": {"r²SCAN+rVV10": 6.59, "HSE06-D3(BJ)": 7.73}, "band_edges_from_the_vacuum_eV": {"r²SCAN+rVV10": {"highest_filled": -8.41, "lowest_empty": -1.82}, "HSE06-D3(BJ)": {"highest_filled": -9.36, "lowest_empty": -1.63}}, "dipole_e_Å": -0.34, "angles_deg": {"Si81–O85–Si61": 157}}, {"state": "the arriving gas", "is": "a molecule of H₂O", "lengths_Å": {"O116–H117": 0.96}, "stiff_vibrations_per_cm": [1629, 3778, 3882], "bonded_neighbours_Å": {"O116": "H117 0.96, H118 0.96", "H117": "O116 0.96"}, "bader_charges_e": {"O116": -1.25, "H117": 0.62}, "homo_lumo_gap_eV": {"r²SCAN+rVV10": 7.19, "HSE06-D3(BJ)": 7.95}}, {"state": "the adsorbed complex", "is": "a minimum off the path, the lowest that was found with the gas whole, which may lie at another site", "energy_eV": -0.77, "lengths_Å": {"O116–H117": 0.98, "H117–O100": 1.79, "O116–H112": 1.8}, "stiff_vibrations_per_cm": [1648, 3423, 3780, 3781, 3831], "bonded_neighbours_Å": {"O100": "H104 0.97, Si76 1.64", "H112": "O108 0.97", "O116": "H118 0.96, H117 0.98", "H117": "O116 0.98"}, "bader_charges_e": {"O100": -1.48, "H112": 0.7, "O116": -1.35, "H117": 0.71, "sum over the atoms from the gas": 0.03}, "gap_eV": {"r²SCAN+rVV10": 6.53, "HSE06-D3(BJ)": 7.63}, "dipole_e_Å": -0.04}, {"state": "the path's start", "is": "a minimum", "energy_eV": 0.19, "lengths_Å": {"Si81–O116": 1.88, "O85–H117": 2.23, "O116–H117": 0.98, "Si81–O85": 1.71}}, {"state": "the saddle", "is": "a saddle", "energy_eV": 0.63, "lengths_Å": {"Si81–O116": 1.77, "O85–H117": 1.29, "O116–H117": 1.15, "Si81–O85": 2.0}, "angles_deg": {"H117–O116–Si81": 85, "O85–Si81–O116": 72, "O116–H117–O85": 132, "Si81–O85–H117": 72}, "imaginary_wavenumber_per_cm": 768, "stiff_vibrations_per_cm": [1338, 1965, 3693, 3796, 3809], "bonded_neighbours_Å": {"Si81": "O78 1.62, O105 1.62, O113 1.71, O116 1.77, O85 2.00", "O85": "Si61 1.61, Si81 2.00", "O116": "H118 0.97, H117 1.15, Si81 1.77", "H117": "O116 1.15"}, "bader_charges_e": {"Si81": 3.23, "O85": -1.55, "O116": -1.42, "H117": 0.67, "sum over the atoms from the gas": -0.05}, "gap_eV": {"r²SCAN+rVV10": 6.41, "HSE06-D3(BJ)": 7.47}, "dipole_e_Å": 0.1}, {"state": "the path's end", "is": "a minimum", "energy_eV": -0.23, "lengths_Å": {"Si81–O116": 1.62, "O85–H117": 0.96, "O116–H117": 2.41, "Si81–O85": 2.81}, "stiff_vibrations_per_cm": [3645, 3773, 3803, 3809], "bonded_neighbours_Å": {"Si81": "O105 1.61, O116 1.62, O78 1.62, O113 1.67", "O85": "H117 0.96, Si61 1.63", "O116": "H118 0.97, Si81 1.62", "H117": "O85 0.96"}, "bader_charges_e": {"Si81": 3.22, "O85": -1.53, "O116": -1.51, "H117": 0.73, "sum over the atoms from the gas": -0.07}, "gap_eV": {"r²SCAN+rVV10": 6.46, "HSE06-D3(BJ)": 7.53}, "dipole_e_Å": 0.04}]}, "structures": {"about": "Positions in Å of the reacting groups and the atoms that hold them, with the vacuum along +z. The minima and saddles are r²SCAN+rVV10's. The slab is periodic in its plane, so two bonded atoms may be printed a cell apart.", "the path's start": "Si61 7.30 14.14 11.87; O78 3.83 13.45 12.33; Si81 4.73 13.40 13.70; O85 6.24 13.53 12.90; O105 4.93 14.66 14.73; O113 3.34 12.86 14.64; O116 5.43 11.73 14.19; H117 6.16 11.42 13.62; H118 4.78 11.02 14.29", "the saddle": "Si61 7.36 14.14 11.85; O78 3.79 13.45 12.36; Si81 4.51 13.45 13.81; O85 6.31 13.54 12.91; O105 4.85 14.76 14.70; O113 3.12 13.00 14.70; O116 5.43 12.00 14.24; H117 6.24 12.43 13.56; H118 5.08 11.16 13.90", "the path's end": "Si61 7.53 14.09 11.80; O78 3.57 13.24 12.53; Si81 4.03 13.06 14.07; O85 6.55 13.37 12.88; O105 4.73 14.34 14.76; O113 2.60 12.95 14.94; O116 4.84 11.68 14.30; H117 6.86 12.58 13.33; H118 4.84 11.07 13.55"}, "notes_on_the_results": {"doubts": ["The path's start lies 0.96 eV above the adsorbed complex. No path up to it was converged, so a higher saddle may lie there."]}, "run_times": ["search for the lowest product with the learned potential PET-MAD and D3(BJ), 2 runs (115 to 118 atoms): 572 to 1,193 s each on 16 vCPUs (AMD EPYC).", "relaxations with the learned potential PET-MAD and D3(BJ) (115 atoms): 495 s on 8 vCPUs (AMD EPYC).", "search for the step's paths with the learned potential PET-MAD and D3(BJ) (118 atoms): 4,207 s on 16 vCPUs (AMD EPYC).", "starts for a second search with the learned potential PET-MAD and D3(BJ) (118 atoms): 418 s on 8 vCPUs (AMD EPYC).", "searches for saddles and their ends with a learned potential, and not DFT (118 atoms): 96 s on one shared H100.", "single points on a second search's paths with the learned potential PET-MAD and D3(BJ) (118 atoms): 130 s on 4 vCPUs (AMD EPYC).", "first guesses at the step's saddles with the learned potential PET-MAD and D3(BJ) (118 atoms): 690 s on 16 vCPUs (AMD EPYC).", "relaxations with a learned potential, and not DFT (118 atoms): 39 s on one shared H100.", "checks of the proposed structures with the learned potential PET-MAD and D3(BJ) (118 atoms): 28 s on 8 vCPUs (AMD EPYC).", "single points of a molecule or a capped cluster in HSE06-D3(BJ), ωB97M-V, r²SCAN+rVV10, in a triple-zeta basis, in PySCF, 5 runs (3 to 15 atoms): 12 to 134 s each on 8 vCPUs (AMD EPYC, Intel Xeon).", "CCSD(T) of a molecule or a capped cluster in a triple-zeta basis, with MP2 in a quadruple-zeta one, in PySCF, 2 runs (3 to 12 atoms): 6 to 153 s each on 8 vCPUs (AMD EPYC).", "CCSD(T) of a molecule or a capped cluster in a triple-zeta basis, with MP2 in a quadruple-zeta one, in PySCF, 3 runs (15 atoms): 138 to 214 s each on 16 vCPUs (AMD EPYC, Intel Xeon)."]}